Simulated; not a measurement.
{"molecule": "GeMe3(NH2)", "what": "How aminotrimethylgermane ionises, takes up an electron and breaks into ions, in the gas", "formula": "C3H11GeN", "ligands": {"Me": "methyl", "NH2": "amido"}, "about": "Each species is calculated as one molecule in vacuum, in its lowest form found. Molecules are chosen to fill series, and some have never been made.", "series": ["The ions of MMe3(NH2), in the gas", "The ions of Ge(NH2)X3, in the gas", "The ions of GeMe3X, in the gas", "The ions of GeMeₙ(NH2), in the gas", "The ions of GeMe₄₋ₙ(NH2)ₙ, in the gas", "Ions by the loss of Me from MMe3(NH2), in the gas", "Ions by the loss of X from Ge(NH2)X3, in the gas", "Ions by the loss of Me from GeMe3X, in the gas", "Ions by the loss of Me from GeMeₙ(NH2), in the gas", "Ions by the loss of Me from GeMe₄₋ₙ(NH2)ₙ, in the gas", "Ions by the loss of NH2 from MMe3(NH2), in the gas", "Ions by the loss of NH2 from Ge(NH2)X3, in the gas", "Ions by the loss of X from GeMe3X, in the gas", "Ions by the loss of NH2 from GeMeₙ(NH2), in the gas", "Ions by the loss of NH2 from GeMe₄₋ₙ(NH2)ₙ, in the gas"], "method": {"program": "PySCF 2.15.1, with density fitting. Our own code converges most of its orbitals, by direct minimisation, moves the atoms, and does some of its sums in a faster order.", "structures": "Relaxed in ωB97X-D3(BJ) and def2-TZVP (def2-SVP on C and H past 12 atoms), with core potentials beyond Kr, and with diffuse s and p functions for an anion. Differences of its forces gave the harmonic vibrations. Hirshfeld's charges and spins rest on spherical, spin-restricted Hartree–Fock atoms in their ground configurations, with fractional fillings.", "search": "A neutral's shapes, conformers and spins were searched with the learned potential OrbMol-v2, and then with DFT. Each ion was relaxed in its likely spins, first in def2-SVP, from the neutral's structure, from forms that the potential proposed and, with up to 8 atoms, from stretched and bent ones. It's the lowest form that any start reached, even if its bonds changed. Other isomers weren't searched for, and may lie lower.", "energies": "Differences of single points on those structures, with all electrons and scalar relativity (X2C), in x2c-TZVPPall with diffuse s, p and d functions (on H, x2c-TZVPall with a diffuse s). Each electronic state is the lowest found in ωB97X-D3(BJ), and the other methods start from it. Open shells are unrestricted, and so is a singlet where that was found to lower it. The main method is ωB97M-V, whose VV10 term is added after convergence, and B2GP-PLYP is a double hybrid. Each species has the spin that is lowest in ωB97M-V, unless all three other functionals put another lower. PBE0, and r²SCAN more so, tend to spread a hole or an extra electron too widely, which makes such ions too stable. An anion counts only if it holds its electron, in ωB97M-V and at its own structure, since the energy of one that doesn't depends on the basis.", "CCSD(T)": "On BHandHLYP's determinant of the same state, in x2c-QZVPPall with diffuse s to f functions (on H, x2c-TZVPPall with diffuse s and p). The empty orbitals are cut to the natural ones with fillings over about 10⁻⁴, and MP2 adds the rest. The valence is correlated, with the outer core of groups 1 to 12 and the filled d shell of groups 13 and 14. It isn't extrapolated to a complete basis.", "shared_terms": "Every method's value includes the same spin–orbit shift, from two-component X2C with Boettger's screening, in a split-valence basis, with 30% exact and 70% non-collinear Slater exchange, whose spin part is scaled where a transition metal's spin would otherwise change. In tests that scaling itself lowered a state by up to 0.14 eV (2% of an ionisation energy), and which states had it isn't recorded. The shift can also miss much of a degenerate level's lowering, which matters most in small radicals of heavy metals. Adiabatic values and thresholds are for 0 K, with the same unscaled zero-point energies. Vertical ones have none. An affinity is positive where the anion lies below the neutral.", "neutrals_whose_search_was_refined_in_PBE0-D3(BJ)_in_dft": ["GeMe3(NH2)", "GeMe2(NH2)", "CH3", "GeMe3", "NH2"]}, "checks_against_measurements": ["On 58 measured vertical ionisation energies of main-group molecules (all closed-shell, and mostly halides, hydrides and organics), ωB97M-V is off by a mean of 0.14 eV (1.3%), which passes the limit of 3% that was set beforehand, as do its trends. It had no case like this one, so this counts as unchecked.", "On 34 measured adiabatic ionisation energies of main-group molecules (mostly small hydrides, halides and alkyls, and none of Ga, In, Sn or Zn), ωB97M-V is off by a mean of 0.16 eV (1.6%), which passes the limit of 3% that was set beforehand, as do its trends. It had no case like this one, so this counts as unchecked.", "On 16 measured thresholds of dissociative ionisation (of halomethanes, three hydrides and three carbonyls), ωB97M-V is off by a mean of 0.25 eV (2.1%), which passes the limit of 3% that was set beforehand, as do its trends. It had no case like this one, so this counts as unchecked.", "Vertical affinities and the other thresholds have no check of their own."], "check_of_the_search": "120 of these molecules, of up to 25 atoms, were drawn at random and calculated again from other starts, with twice the search. Of 63 main-group ones, 59 kept their ionisation energies and adiabatic affinity within 0.05 eV (about 0.5% of an ionisation energy), and in 1 a value changed by over 0.2 eV or only one search found the ion. Of 57 with a transition metal, 54 kept their ionisation energies and adiabatic affinity within 0.05 eV (about 0.5% of an ionisation energy), and in none a value changed by over 0.2 eV or only one search found the ion.", "check_in_a_second_code": "Psi4 1.11 repeated ωB97M-V's single points for 56 small molecules drawn at random, from its own first guess and with no search for the electronic state. Of 99 adiabatic ionisation energies and affinities, 88 agree within 0.02 eV (about 0.2% of an ionisation energy, or 1% of an affinity), and 9 differ by over 0.1 eV. In 8 of those Psi4's total energies are the higher, as they would be if it stopped in a higher state. The median difference is 0.3 meV. ", "ionisation": {"vertical_ionisation_energy": {"eV": {"ωB97M-V": 9.1, "PBE0-D3(BJ)": 8.83, "r²SCAN-D4": 8.68, "B2GP-PLYP-D3(BJ)": 9.1, "CCSD(T)": 9.16}, "agreement": "They agree on its sign, and span 0.48 eV (5% of ωB97M-V's).", "of_which_eV": {"spin–orbit": 0.0}}, "adiabatic_ionisation_energy": {"eV": {"ωB97M-V": 8.42, "PBE0-D3(BJ)": 8.25, "r²SCAN-D4": 8.17, "B2GP-PLYP-D3(BJ)": 8.4, "CCSD(T)": 8.51}, "agreement": "They agree on its sign, and span 0.34 eV (4% of ωB97M-V's).", "of_which_eV": {"zero-point": -0.03, "spin–orbit": 0.0}}, "the_ion's_relaxation_from_the_neutral's_structure_in_ωB97M-V_eV": -0.64, "the_orbital_that_is_emptied_in_ωB97M-V": {"percent_on": {"N 2p": 69, "C 2p": 22}, "rms_radius_Å": 1.8, "without_that_electron_it_is_a": "doublet"}}, "attachment": {"notes": ["At the neutral's structure, GeMe3(NH2)⁻ isn't bound in these calculations, so no vertical affinity is given.", "No form of GeMe3(NH2)⁻ was found that holds its electron and lies less than 1 eV above GeMe3(NH2), in ωB97X-D3(BJ) and without zero-point energy."]}, "breaking": {"a_threshold_is": "The least energy that an electron has to bring, for two parts at rest in their lowest forms. An ion can appear later than that, since no barrier or rate of breaking is calculated, and attachment happens only at the molecule's resonances, which aren't calculated either. A negative threshold means that the step gives out energy. To break a bond into neutrals or an ion pair, an electron usually has to excite the molecule first, which can take several eV more than the energy given. Only the breaks that are listed were calculated, and another, such as one within a ligand or the loss of H2 or HX, may need less.", "breaks": [{"parts": [{"species": "GeMe2(NH2)", "name": "amidodimethylgermanium", "spins": {"GeMe2(NH2)": "doublet", "GeMe2(NH2)⁺": "singlet", "GeMe2(NH2)⁻": "singlet"}, "in_ωB97M-V_eV": {"adiabatic ionisation energy": 5.92, "adiabatic electron affinity": 1.24}}, {"species": "CH3", "name": "methyl radical", "spins": {"CH3": "doublet", "CH3⁺": "singlet", "CH3⁻": "singlet"}, "in_ωB97M-V_eV": {"adiabatic ionisation energy": 9.74, "adiabatic electron affinity": 0.05}}], "thresholds": [{"bond dissociation energy at 0 K": "GeMe3(NH2) → GeMe2(NH2) + CH3", "eV": {"ωB97M-V": 3.32, "PBE0-D3(BJ)": 3.22, "r²SCAN-D4": 3.02, "B2GP-PLYP-D3(BJ)": 3.28, "CCSD(T)": 3.38}, "agreement": "They agree on its sign, and span 0.36 eV (11% of ωB97M-V's).", "of_which_eV": {"zero-point": -0.19, "spin–orbit": 0.0}}, {"dissociative ionisation": "e⁻ + GeMe3(NH2) → GeMe2(NH2)⁺ + CH3 + 2 e⁻", "eV": {"ωB97M-V": 9.24, "PBE0-D3(BJ)": 9.17, "r²SCAN-D4": 9.07, "B2GP-PLYP-D3(BJ)": 9.19, "CCSD(T)": 9.33}, "agreement": "They agree on its sign, and span 0.26 eV (3% of ωB97M-V's).", "of_which_eV": {"zero-point": -0.15, "spin–orbit": 0.0}, "dissociation_energy_of_GeMe3(NH2)⁺_into_these_in_ωB97M-V_eV": 0.82}, {"dissociative ionisation": "e⁻ + GeMe3(NH2) → GeMe2(NH2) + CH3⁺ + 2 e⁻", "eV": {"ωB97M-V": 13.06, "PBE0-D3(BJ)": 13.21, "r²SCAN-D4": 13.17, "B2GP-PLYP-D3(BJ)": 13.05, "CCSD(T)": 13.19}, "agreement": "They agree on its sign, and span 0.16 eV (1% of ωB97M-V's).", "of_which_eV": {"zero-point": -0.15, "spin–orbit": 0.0}, "dissociation_energy_of_GeMe3(NH2)⁺_into_these_in_ωB97M-V_eV": 4.64}, {"dissociative attachment": "e⁻ + GeMe3(NH2) → GeMe2(NH2)⁻ + CH3", "eV": {"ωB97M-V": 2.09, "PBE0-D3(BJ)": 2.12, "r²SCAN-D4": 1.91, "B2GP-PLYP-D3(BJ)": 2.11, "CCSD(T)": 2.1}, "agreement": "They agree on its sign, and span 0.21 eV (10% of ωB97M-V's).", "of_which_eV": {"zero-point": -0.27, "spin–orbit": 0.0}}, {"dissociative attachment": "e⁻ + GeMe3(NH2) → GeMe2(NH2) + CH3⁻", "eV": {"ωB97M-V": 3.27, "PBE0-D3(BJ)": 3.29, "r²SCAN-D4": 3.15, "B2GP-PLYP-D3(BJ)": 3.33, "CCSD(T)": 3.33}, "agreement": "They agree on its sign, and span 0.18 eV (6% of ωB97M-V's).", "of_which_eV": {"zero-point": -0.22, "spin–orbit": 0.0}}, {"ion pair": "e⁻ + GeMe3(NH2) → GeMe2(NH2)⁺ + CH3⁻ + e⁻", "eV": {"ωB97M-V": 9.19, "PBE0-D3(BJ)": 9.25, "r²SCAN-D4": 9.2, "B2GP-PLYP-D3(BJ)": 9.23, "CCSD(T)": 9.27}, "agreement": "They agree on its sign, and span 0.08 eV (1% of ωB97M-V's).", "of_which_eV": {"zero-point": -0.18, "spin–orbit": 0.0}}]}, {"parts": [{"species": "GeMe3", "name": "trimethylgermanium", "spins": {"GeMe3": "doublet", "GeMe3⁺": "singlet", "GeMe3⁻": "singlet"}, "in_ωB97M-V_eV": {"adiabatic ionisation energy": 6.23, "adiabatic electron affinity": 1.22}}, {"species": "NH2", "name": "amino radical", "spins": {"NH2": "doublet", "NH2⁺": "triplet", "NH2⁻": "singlet"}, "in_ωB97M-V_eV": {"adiabatic ionisation energy": 11.11, "adiabatic electron affinity": 0.67}}], "thresholds": [{"bond dissociation energy at 0 K": "GeMe3(NH2) → GeMe3 + NH2", "eV": {"ωB97M-V": 3.79, "PBE0-D3(BJ)": 3.66, "r²SCAN-D4": 3.55, "B2GP-PLYP-D3(BJ)": 3.78, "CCSD(T)": 3.85}, "agreement": "They agree on its sign, and span 0.30 eV (8% of ωB97M-V's).", "of_which_eV": {"zero-point": -0.2, "spin–orbit": 0.0}}, {"dissociative ionisation": "e⁻ + GeMe3(NH2) → GeMe3⁺ + NH2 + 2 e⁻", "eV": {"ωB97M-V": 10.02, "PBE0-D3(BJ)": 9.93, "r²SCAN-D4": 9.91, "B2GP-PLYP-D3(BJ)": 10.03, "CCSD(T)": 10.18}, "agreement": "They agree on its sign, and span 0.27 eV (3% of ωB97M-V's).", "of_which_eV": {"zero-point": -0.2, "spin–orbit": 0.0}, "dissociation_energy_of_GeMe3(NH2)⁺_into_these_in_ωB97M-V_eV": 1.6}, {"dissociative ionisation": "e⁻ + GeMe3(NH2) → GeMe3 + NH2⁺ + 2 e⁻", "eV": {"ωB97M-V": 14.9, "PBE0-D3(BJ)": 14.76, "r²SCAN-D4": 14.63, "B2GP-PLYP-D3(BJ)": 14.86, "CCSD(T)": 14.98}, "agreement": "They agree on its sign, and span 0.35 eV (2% of ωB97M-V's).", "of_which_eV": {"zero-point": -0.26, "spin–orbit": 0.0}, "dissociation_energy_of_GeMe3(NH2)⁺_into_these_in_ωB97M-V_eV": 6.47}, {"dissociative attachment": "e⁻ + GeMe3(NH2) → GeMe3⁻ + NH2", "eV": {"ωB97M-V": 2.57, "PBE0-D3(BJ)": 2.56, "r²SCAN-D4": 2.42, "B2GP-PLYP-D3(BJ)": 2.62, "CCSD(T)": 2.59}, "agreement": "They agree on its sign, and span 0.20 eV (8% of ωB97M-V's).", "of_which_eV": {"zero-point": -0.27, "spin–orbit": 0.0}}, {"dissociative attachment": "e⁻ + GeMe3(NH2) → GeMe3 + NH2⁻", "eV": {"ωB97M-V": 3.12, "PBE0-D3(BJ)": 3.12, "r²SCAN-D4": 3.02, "B2GP-PLYP-D3(BJ)": 3.13, "CCSD(T)": 3.13}, "agreement": "They agree on its sign, and span 0.11 eV (4% of ωB97M-V's).", "of_which_eV": {"zero-point": -0.21, "spin–orbit": 0.0}}, {"ion pair": "e⁻ + GeMe3(NH2) → GeMe3⁺ + NH2⁻ + e⁻", "eV": {"ωB97M-V": 9.35, "PBE0-D3(BJ)": 9.39, "r²SCAN-D4": 9.38, "B2GP-PLYP-D3(BJ)": 9.39, "CCSD(T)": 9.45}, "agreement": "They agree on its sign, and span 0.10 eV (1% of ωB97M-V's).", "of_which_eV": {"zero-point": -0.21, "spin–orbit": 0.0}}]}], "notes": ["In ωB97M-V the lowest dissociative ionisation here is e⁻ + GeMe3(NH2) → GeMe2(NH2)⁺ + CH3 + 2 e⁻, at 9.24 eV. It's the lowest in the other methods too.", "In ωB97M-V the lowest dissociative attachment here is e⁻ + GeMe3(NH2) → GeMe2(NH2)⁻ + CH3, at 2.09 eV. It's the lowest in the other methods too."]}, "structures": [{"species": "GeMe3(NH2)", "spin": "singlet", "in_ωB97X-D3(BJ)": {"parts": [{"part": "Ge", "count": 1, "Hirshfeld_charge_e": 0.44}, {"part": "Me", "count": 2, "distances_Å": {"Ge–C": 1.947}, "Hirshfeld_charge_e": -0.09}, {"part": "Me", "count": 1, "distances_Å": {"Ge–C": 1.957}, "Hirshfeld_charge_e": -0.1}, {"part": "NH2", "count": 1, "distances_Å": {"Ge–N": 1.853}, "Hirshfeld_charge_e": -0.16}], "angles_degrees": {"C–Ge–C": [110, 112], "C–Ge–N": [106, 113]}, "zero_point_energy_eV": 3.695, "atoms_Å": "Ge 0.000 0.000 0.000; C 0.371 0.164 1.904; H -0.522 -0.097 2.491; H 1.190 -0.510 2.200; H 0.669 1.193 2.155; C 1.588 0.499 -1.030; H 1.863 1.549 -0.839; H 1.404 0.383 -2.109; H 2.444 -0.136 -0.755; C -1.511 1.100 -0.545; H -2.404 0.838 0.040; H -1.290 2.168 -0.393; H -1.738 0.947 -1.612; N -0.511 -1.759 -0.280; H -0.779 -1.969 -1.233; H 0.176 -2.444 0.007"}}, {"species": "GeMe3(NH2)⁺", "spin": "doublet", "⟨S²⟩_in_ωB97M-V": 0.75, "starts_relaxed": {"by the learned potential": 24, "by DFT": 2}, "in_ωB97X-D3(BJ)": {"parts": [{"part": "Ge", "count": 1, "Hirshfeld_charge_e": 0.52, "Hirshfeld_spin": 0.03}, {"part": "Me", "count": 2, "distances_Å": {"Ge–C": 1.925}, "Hirshfeld_charge_e": 0.02, "Hirshfeld_spin": 0.01}, {"part": "Me", "count": 1, "distances_Å": {"Ge–C": 1.937}, "Hirshfeld_charge_e": 0.03, "Hirshfeld_spin": 0.06}, {"part": "NH2", "count": 1, "distances_Å": {"Ge–N": 2.003}, "Hirshfeld_charge_e": 0.4, "Hirshfeld_spin": 0.9}], "angles_degrees": {"C–Ge–C": [116, 118], "C–Ge–N": [99, 102]}, "zero_point_energy_eV": 3.665, "atoms_Å": "Ge 0.000 0.000 0.000; C 0.319 -0.093 1.897; H -0.581 -0.415 2.439; H 1.154 -0.769 2.129; H 0.589 0.914 2.251; C 1.568 0.253 -1.108; H 1.899 1.293 -0.958; H 1.337 0.113 -2.173; H 2.386 -0.417 -0.810; C -1.605 0.874 -0.605; H -2.483 0.540 -0.034; H -1.487 1.957 -0.448; H -1.774 0.704 -1.678; N -0.382 -1.914 -0.447; H -0.966 -2.220 -1.231; H 0.026 -2.714 0.045"}}], "run_times": ["ωB97X-D3(BJ) relaxations of a neutral species, with its vibrations, and its single points in four functionals and with spin–orbit coupling, and its ions at that structure, its Hartree–Fock orbitals and its dipole in small fields, in PySCF (16 atoms): 448 s on 8 vCPUs (AMD EPYC).", "CCSD(T) in a quadruple-zeta basis, in PySCF, 15 runs (12 to 16 atoms): 97 to 2,436 s each on 16 vCPUs (AMD EPYC, Intel Xeon).", "search over the ions' shapes, conformers and spins, with the learned potential OrbMol-v2, 5 runs (3 to 16 atoms): 16 to 62 s each on 4 vCPUs (AMD EPYC).", "ωB97X-D3(BJ) relaxations of a cation, with its vibrations, and its single points in four functionals and with spin–orbit coupling, in PySCF (16 atoms): 600 s on 8 vCPUs (Intel Xeon).", "ωB97X-D3(BJ) relaxations of an anion, in PySCF (16 atoms): 324 s on 8 vCPUs (AMD EPYC).", "ωB97X-D3(BJ) relaxations of a neutral species, with its vibrations, and its single points in four functionals and with spin–orbit coupling, and its ions at that structure, its Hartree–Fock orbitals and its dipole in small fields, in PySCF, 4 runs (3 to 13 atoms): 35 to 952 s each on 4 vCPUs (AMD EPYC).", "ωB97X-D3(BJ) relaxations of a cation, with its vibrations, and its single points in four functionals and with spin–orbit coupling, in PySCF, 4 runs (3 to 13 atoms): 17 to 611 s each on 4 vCPUs (AMD EPYC).", "ωB97X-D3(BJ) relaxations of an anion, with its vibrations, and its single points in four functionals and with spin–orbit coupling, in PySCF, 4 runs (3 to 13 atoms): 26 to 715 s each on 4 vCPUs (AMD EPYC).", "CCSD(T) in a quadruple-zeta basis, in PySCF, 6 runs (3 to 4 atoms): 9 to 14 s each on 4 vCPUs (AMD EPYC)."]}